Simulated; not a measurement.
{"formula": "La3MnGaS7", "space_group": "P6_3", "property": "orbital make-up of the electronic states", "method": {"name": "r²SCAN, with Löwdin's projections of the states", "program": "our DFT code", "known_error": "In our tests on 61 crystals, our DFT code and VASP agreed within 0.05 eV on a centre and 1 point on a share nine times in ten, but another choice of orbitals often changes a share by 10 to 60% of itself, and typically moves a centre by 0.1 eV, or by 0.3 for an early metal's d and 0.7 for a metal's p."}, "notes": ["Our DFT code projects the states on free atoms' orbitals, made orthogonal by Löwdin's method, and our own script averages over energy, so counts and shares are approximate.", "A shell's centre is the mean energy of the middle 80% of its filled states, over all its element's atoms, and its marks are the means around their 10% and 90% points. Its count includes its share of the bonds, so a formally empty shell has one too.", "Energies are from the valence-band top, and states are counted down to −12 eV, or −17 for La 5d, Ga 4s, Ga 4p and S 3p. A shell may have gaps between its marks, so its centre is a mean and needn't be a level. Weight in a distant band can pull a mark far out, and the centre too.", "The shares of the highest filled and the lowest empty state are means over any states that are degenerate with them. Those within 0.3 eV can differ, since a flatter band nearby can outweigh that state.", "The rest of the states lies in shells that aren't named, such as most elements' outer s, or in no orbital, as between the atoms. Most metals' empty p shells aren't projected on, so their neighbours' counts and shares take in part of that weight.", "The d shell of La is wide enough to take in part of the neighbours' states, so its weight in the filled states can be too high.", "The f shell of La is empty in the free atom, so its count is mixed in from other states, and its weight in the filled states depends much on the projection.", "r²SCAN puts the empty f levels of La too low, so their share of the lowest empty states can be too high.", "The remaining notes are on the crystal's structure and ground state.", "r²SCAN can choose the wrong magnetic order, or give one to a crystal that really has none."], "caution": "The crystal's structure or ground state is in some doubt; see the notes after the results.", "values": {"filled_shells": {"La 5d": {"electrons_per_atom": 1.7, "centre_eV": null, "lower_mark_eV": null, "upper_mark_eV": -1.4}, "La 4f": {"electrons_per_atom": 0.2, "centre_eV": -1.81, "lower_mark_eV": -3.8, "upper_mark_eV": -0.6}, "Mn 3d": {"electrons_per_atom": 5.3, "centre_eV": -2.6, "lower_mark_eV": -3.9, "upper_mark_eV": -0.5}, "Ga 4s": {"electrons_per_atom": 0.9, "centre_eV": -7.92, "lower_mark_eV": -13.0, "upper_mark_eV": -5.0}, "Ga 4p": {"electrons_per_atom": 1.7, "centre_eV": null, "lower_mark_eV": null, "upper_mark_eV": -2.3}, "S 3p": {"electrons_per_atom": 4.8, "centre_eV": -2.43, "lower_mark_eV": -4.4, "upper_mark_eV": -1.0}}, "shares_within_0.3_eV_of_the_valence_band_top_percent": {"S 3p": 56, "Mn 3d": 32, "La 5d": 6, "La 4f": 2, "the rest": 3}, "shares_within_0.3_eV_of_the_conduction_band_bottom_percent": {"Mn 3d": 36, "La 5d": 32, "La 4f": 19, "S 3p": 5, "Ga 4s": 1, "the rest": 7}, "shares_of_the_highest_filled_state_percent": {"S 3p": 60, "Mn 3d": 29, "La 5d": 4, "La 4f": 3, "the rest": 3}, "shares_of_the_lowest_empty_state_percent": {"Mn 3d": 38, "La 5d": 33, "La 4f": 14, "S 3p": 6, "Ga 4s": 3, "the rest": 7}}, "structure": {"cell": {"a": 10.266, "c": 6.068}, "sites": [["La", "6c", 0.1394, 0.3748, 0], ["Mn", "2a", 0, 0, 0.2186], ["Ga", "2b", "1/3", "2/3", 0.5814], ["S", "2b", "1/3", "2/3", 0.2131], ["S", "6c", 0.0883, 0.2334, 0.4602], ["S", "6c", 0.1003, 0.5823, 0.7291]], "relaxed_in": "r²SCAN", "starting_structure": "a measured one from the Crystallography Open Database"}, "ground_state": {"method": "r²SCAN", "program": "our DFT code", "energy_above_hull_meV_per_atom": 0, "magnetic_order": "antiferromagnetic"}, "notes_on_the_results": {"notes": ["Part of La 5d lies far down, among the s bands, which pull its lower mark down to −12.1 eV, and can pull its centre too, which comes out at −3.84 eV, so neither is given as a value.", "Part of Ga 4p lies far down, among the s bands, which pull its lower mark down to −13.0 eV, and can pull its centre too, which comes out at −6.43 eV, so neither is given as a value.", "The remaining notes are on the crystal's structure and ground state.", "Without a U, the gap in r²SCAN of a compound with moments on an open d shell can be several times too narrow."]}, "run_times": {"this_property": ["Our DFT code, r²SCAN single point with density of states (24 atoms, 36 k-points, 441-point k-mesh for the density of states, spin-polarised): 2.7 min on 16 vCPUs (AMD EPYC)."]}}